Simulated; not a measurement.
{"formula": "NH6AsO4", "space_group": "I-42d", "property": "effective masses", "method": {"name": "r²SCAN without spin–orbit coupling or phonons, as the bare bands' conductivity masses, averaged over each edge's carriers at 300 K", "program": "The DFT code and BoltzTraP2 26.3.1", "known_error": "We have no test on bands as narrow as its holes', whose masses depend strongly on the functional, and whose real carriers often hop as small polarons, while in our tests the electrons' masses of 12 semiconductors were 8% off HSE06's."}, "notes": ["A carrier's mass is the harmonic mean over directions.", "The distance to the next band is the least at one k-point, among the states within 0.1 eV of the edge.", "Coordinates of k are in the reciprocal axes of the conventional cell.", "The remaining notes are on the crystal's structure and ground state.", "The gap in r²SCAN is typically 20 to 30% too narrow, by our tests."], "structure": {"cell": {"a": 7.913, "c": 7.03}, "sites": [["N", "4a", 0, 0, 0], ["H", "8d", 0.3586, 0.25, 0.125], ["H", "16e", 0.061, 0.5835, 0.1626], ["As", "4b", 0, 0, 0.5], ["O", "16e", 0.0983, 0.6457, 0.888]], "relaxed_in": "r²SCAN", "starting_structure": "a calculated one from the Materials Project"}, "values": {"electron_mass_mₑ": 0.52, "electron_masses_by_direction_mₑ": {"in the ab plane": 0.52, "along c": 0.53}, "electron_density_of_states_mass_mₑ": 0.51, "effective_density_of_conduction_states_at_300_K_per_cm3": 9.3e+18, "conduction_bottom_at": "Γ", "distance_to_the_next_conduction_band_eV": 2.53, "hole_mass_mₑ": 21, "hole_masses_by_direction_mₑ": {"in the ab plane": 32, "along c": 12}, "hole_density_of_states_mass_mₑ": 26, "effective_density_of_valence_states_at_300_K_per_cm3": 3.3e+21, "valence_top_at": "near k = (0.26, 0.26, 0)", "distance_to_the_next_valence_band_eV": 0.0}, "ground_state": {"method": "r²SCAN", "program": "dft", "energy_above_hull_meV_per_atom": 52, "magnetic_order": "none"}, "notes_on_the_results": {"notes": ["The valence band comes within 0.02 eV of its top at Γ too.", "The remaining notes are on the crystal's structure and ground state.", "Another structure of this formula, one from the Materials Project in space group I-42d too but with its atoms arranged differently, lies 18 meV per atom below the crystal."]}, "run_times": {"this_property": ["r²SCAN single point with band energies, 2 runs (24 atoms, 45 k-points): 8 s (bands at 1 k-point) and 16 s (bands at 36 k-points) on 4 vCPUs (AMD EPYC).", "r²SCAN single point with band energies, 4 runs (24 atoms, 45 k-points): from 7 s (bands at 51 k-points) to 26 s (bands at 320 k-points) on 16 vCPUs (AMD EPYC), summing to 61 s.", "BoltzTraP2, band interpolation and Boltzmann transport (24 atoms, 9 bands, 175 irreducible k-points): 7 s on 4 vCPUs (AMD EPYC).", "Together these used 18 vCPU-minutes."]}}